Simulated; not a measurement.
{"formula": "BaTeO4", "space_group": "P2_1/c", "property": "surface energy and band edges", "of": {"face": "(0 0 1)", "termination": "O, with Ba at 0.15 Å beneath it as cut"}, "method": {"name": "r²SCAN on a slab, with HSE06 for the band edges that are marked so", "program": "dft", "known_error": "In our tests on ten faces, ionisation energies were on average 0.4 eV off in HSE06 and 0.8 in r²SCAN, and up to 1.1 and 1.7 too low (MgO), and seven faces' affinities 0.3 and 0.4 eV off on average, and up to 0.9 and 1.2; the surface energy is untested."}, "notes": ["The cut breaks 13.3 Ba–O (2.68 to 2.88 Å) bonds per nm², for the two new faces together.", "The slab is bare and stoichiometric. A learned potential (PET-OMat) chose its cut and starting positions, from which r²SCAN relaxed it, with its middle held. A reconstruction may have been missed.", "The values leave out spin–orbit coupling.", "The remaining notes are on the crystal's structure and ground state.", "The gap in r²SCAN is typically 20 to 30% too narrow, by our tests."], "values": {"surface_energy_J_per_m2": 0.5, "ionisation_energy_eV": 5.62, "electron_affinity_eV": 2.51, "ionisation_energy_hse06_eV": 6.44, "electron_affinity_hse06_eV": 2.21, "gap_at_face_eV": 3.1, "tensile_surface_stress_averaged_over_directions_N_per_m": 1.1, "outer_atoms_move_out_from_slab_middle_A": {"O": 0.03}}, "structure": {"cell": {"a": 5.957, "b": 5.045, "c": 14.485, "beta": 110.81}, "sites": [["Ba", "4e", 0.1523, 0.1885, 0.1619], ["Te", "4e", 0.4163, 0.2492, 0.4329], ["O", "4e", 0.1089, 0.1438, 0.3529], ["O", "4e", 0.286, 0.5687, 0.4744], ["O", "4e", 0.3912, 0.0746, 0.5537], ["O", "4e", 0.4911, 0.1303, 0.827]], "relaxed_in": "r²SCAN", "starting_structure": "a measured one from the Crystallography Open Database", "slab": {"atoms": 48, "thickness_A": 27.1, "surface_cell": {"a": 5.04, "b": 5.96, "gamma": 90.0}}}, "ground_state": {"method": "r²SCAN", "program": "dft", "energy_above_hull_meV_per_atom": 0, "magnetic_order": "none"}, "run_times": {"this_property": ["The learned potential PET-OMat, first guess at the structure, which DFT may not use (24 atoms): 15 s on 4 vCPUs (AMD EPYC).", "The learned potential PET-OMat, screening and relaxations of candidate slabs, 4 runs (at most 128 atoms): from 1.8 min (1 face) to 8.2 min (13 faces) on 16 vCPUs (AMD EPYC), summing to 14 min.", "r²SCAN relaxation in a fixed cell, 6 runs (cell with vacuum): from 16 s (24 atoms, 12 k-points, 7 steps) to 56 s (72 atoms, 8 k-points, 6 steps) on 16 vCPUs (AMD EPYC), summing to 3.7 min.", "r²SCAN single point, 7 runs: from 14 s (24 atoms, 32 k-points) to 25 s (24 atoms, 16 k-points, cell with vacuum) on 4 vCPUs (AMD EPYC), summing to 2.2 min.", "r²SCAN single point, 5 runs (cell with vacuum): from 18 s (48 atoms, 8 k-points) to 37 s (72 atoms, 8 k-points) on 16 vCPUs (AMD EPYC), summing to 2.1 min.", "r²SCAN single point with band energies, 3 runs (cell with vacuum): from 60 s (48 atoms, 16 k-points, bands at 28 k-points) to 70 s (72 atoms, 8 k-points, bands at 18 k-points) on 16 vCPUs (AMD EPYC), summing to 3.2 min.", "r²SCAN single point with band energies, 2 runs (24 atoms, 18 k-points, bands at 1 k-point): 13 to 15 s each on 4 vCPUs (AMD EPYC).", "HSE06 single point (24 atoms, 18 k-points): 14 s on 16 vCPUs (AMD EPYC).", "HSE06 single point, 3 runs (cell with vacuum): from 27 s (24 atoms, 9 k-points) to 41 s (48 atoms, 3 k-points) on 16 vCPUs (AMD EPYC), summing to 1.8 min.", "Together these used 6.9 vCPU-hours.", "These runs were for 3 cuts of its faces together."]}}